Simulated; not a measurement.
{"formula": "DyMg", "space_group": "Pm-3m", "property": "phonon-limited electrical resistivity", "method": {"name": "Harmonic phonons and their coupling to the electrons by linear response in r²SCAN, without spin–orbit coupling, and then the Boltzmann equation, whose result our own script scales to the converged plasma energy", "program": "our DFT code", "known_error": "In our tests it gave 0.35 to 1.6 times the measured resistivities of 37 compounds, and typically 0.85 times, but no crystal in those tests has 4f moments."}, "notes": ["The mesh of phonons stands for a supercell 16 Å wide. The electrons' smearing of 0.4 eV, with which the phonons were calculated, can hide a weak charge-density wave. For the sums over the Fermi surface, the phonons and their coupling were interpolated onto a much denser mesh.", "The 4f moments of Dy, which would scatter the carriers too, are left out.", "In our tests on 20 superconductors, λ in r²SCAN was typically 1.5 times the value inferred from experiment.", "The remaining notes are on the crystal's structure and ground state.", "Dy is calculated as trivalent, with its 4f electrons held in the core, so their moment and levels are left out. Its PAW file is pslibrary's, regenerated with an added f projector that was set by agreement with VASP."], "caution": "Some of these results are doubtful; see the notes after them.", "structure": {"cell": {"a": 3.789}, "sites": [["Dy", "1a", 0, 0, 0], ["Mg", "1b", 0.5, 0.5, 0.5]], "relaxed_in": "r²SCAN", "starting_structure": "a measured one from the Crystallography Open Database"}, "values": {"resistivity_300K_microohm_cm": 43, "resistivity_rise_300K_percent_per_K": 0.35, "resistivity_77K_microohm_cm": 8.3, "resistivity_of_8nm_wire_along_best_of_three_axes_300K_microohm_cm": 58, "current_weighted_mean_free_path_300K_nm": 2.9, "drude_lifetime_300K_fs": 6.8, "electronic_thermal_conductivity_by_wiedemann_franz_300K_W_per_m_K": 17, "plasma_energy_eV": 4.1, "root_mean_square_fermi_speed_1e6_m_per_s": 0.37, "states_of_both_spins_at_fermi_level_per_eV_per_atom": 1.3, "electron_phonon_coupling_lambda": 0.52, "transport_electron_phonon_coupling": 0.61, "phonon_energy_below_which_half_of_the_transport_coupling_lies_meV": 8.6, "phonon_energy_below_which_half_of_the_resistivity_at_77K_lies_meV": 7.7}, "ground_state": {"method": "r²SCAN", "program": "our DFT code", "energy_above_hull_meV_per_atom": 0, "magnetic_order_without_4f_moments": "none"}, "notes_on_the_results": {"notes": ["In μΩ cm, the resistivity is 1207 times the transport coupling, λ_tr, over the square of the plasma energy in eV, times 0.97 for how fully 300 K excites the phonons, and times 1.01 for the rest: the current favours the states that scatter least, and the bands change within kT of the Fermi level. The rise with temperature and the value at 77 K are by Ziman's formula, which at 77 K lay 10 to 80% above the full Boltzmann equation in our tests.", "The mean free path is so short that a real crystal's resistivity would begin to saturate, below the value given. The wire is a square one along an edge of the cubic cell, whose walls scatter every electron diffusely. Wires in other directions may differ: in our two tests on cubic metals, they gave up to 7% more in NiAl, and about twice as much in ReO₃.", "The mean free path isn't scaled to the converged plasma energy, and its convergence with the mesh for the Fermi surface wasn't checked. With an eighth of the points on the mesh for the Fermi surface, the resistivity comes out 2% higher, and the wire's differs by 1%. The full mesh's density of states is within 3% of the converged one. The phonons' own mesh wasn't refined. At q = (0.5, 0, 0) and q = (0.5, 0.5, 0) in the reciprocal axes of the cell that is given, where a distortion would double the primitive cell, the phonons are merely interpolated, so an instability there could be missed.", "The remaining notes are on the crystal's structure and ground state.", "Learned potentials relaxed some other structures of this formula and put them higher, and DFT didn't calculate them, so one may still be lower."]}, "run_times": {"this_property": ["Our DFT code, r²SCAN single point (2 atoms, 256 k-points): 4 s on 4 vCPUs (Intel Xeon).", "Our DFT code, r²SCAN relaxation, 2 runs (2 atoms, 2 steps): 6 s (13×13×13 k-mesh) and 8 s (4,000 k-points) on 4 vCPUs (Intel Xeon).", "Our DFT code, r²SCAN DFPT electron–phonon coupling with its ground state, Boltzmann resistivity and Eliashberg equations (2 atoms, 1,458 k-points, 54-point q-mesh, 21,296-point fine k- and q-mesh): 3.2 min on 16 vCPUs (Intel Xeon).", "Together these used 52 vCPU-minutes."]}}